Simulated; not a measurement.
{"formula": "Ni2GeSi", "space_group": "Pmn2_1", "property": "relaxed structure and formation energy", "method": {"name": "r²SCAN", "program": "dft", "known_error": "On alloys and other crystals with few anions or none in our tests, it missed measured formation enthalpies by 0.05 eV per atom and volumes by 1.5% on average. Its competing phases and elements may have used one too. Put on one zero, their energies agreed within 0.13 meV per atom in nine of ten, but about one magnetic run in fifty ended in another state."}, "notes": ["A learned potential took the relaxation's first steps, and DFT finished it. No distortion of lower symmetry was looked for, except any that an order of spins or orbitals brings, so the crystal may be unstable against one.", "The hull is built from a list of measured and predicted phases of these elements, in the same method. Most of those were relaxed by a learned potential and then loosely by DFT, which in a few left the potential's cell as it was.", "In our tests the cohesive energies of 22 transition metals missed by 0.4 eV per atom on average, and a compound carries its elements' errors in proportion.", "The states at the Fermi level are averaged over about 0.1 eV.", "A label such as Ni1 counts that element's sites, in the structure's order.", "The formation energy is relative to ferromagnetic fcc Ni, diamond Ge and diamond Si.", "Our list of phases has no other structure of this formula, so none was compared."], "values": {"formation_energy_eV_per_atom": -0.361, "energy_above_hull_meV_per_atom": 36, "cohesive_energy_eV_per_atom": 4.82, "band_gap_eV": 0.0, "states_at_fermi_level_per_eV_per_atom": 0.27, "unenhanced_sommerfeld_coefficient_mJ_per_K2_per_mol_of_atoms": 0.63, "density_g_per_cm3": 7.19, "volume_Å3_per_atom": 12.59, "magnetic_order": "none", "dimensions_of_bonding": 3, "is_polar": true, "nearest_neighbours_Å": {"Ni–Si": 2.26, "Ni–Ge": 2.33}, "neighbours": {"Ni1": "3 Ge (1 at 2.33 and 2 at 2.38 Å), 3 Si (2 at 2.37 and 1 at 2.41 Å) and 3 Ni (1 at 2.60 and 2 at 2.74 Å)", "Ni2": "3 Si (1 at 2.26 and 2 at 2.32 Å), 3 Ge (1 at 2.45 and 2 at 2.46 Å) and 3 Ni (1 at 2.60 and 2 at 2.74 Å)", "Ge": "6 Ni at 2.33 to 2.46 Å and 2 Si at 2.74 Å", "Si": "6 Ni at 2.26 to 2.41 Å and 2 Ge at 2.74 Å"}, "shortest_distances_of_other_pairs_Å": {"Ge–Ge": 3.36, "Si–Si": 3.36}, "lowest_mixture_of_other_formulas": [{"formula": "Ni2Si", "space_group": "Pnma", "share_of_atoms": 0.75, "formation_energy_eV_per_atom": -0.529, "structure_is_from": "the Materials Project"}, {"formula": "Ge", "share_of_atoms": 0.25}], "energy_above_that_mixture_meV_per_atom": 36}, "structure": {"cell": {"a": 3.365, "b": 5.26, "c": 5.691}, "sites": [["Ni", "2a", 0, 0.2319, 0], ["Ni", "2a", 0, 0.7556, 0.1206], ["Ge", "2a", 0, 0.5643, 0.7282], ["Si", "2a", 0, 0.0655, 0.3945]], "relaxed_in": "r²SCAN", "before_relaxation": {"source": "a calculated one from the Open Quantum Materials Database", "space_group": "Pmn2_1", "cell": {"a": 3.454, "b": 5.278, "c": 5.664}, "sites": [["Ni", "2a", 0, 0.2295, 0], ["Ni", "2a", 0, 0.7534, 0.124], ["Ge", "2a", 0, 0.5656, 0.7238], ["Si", "2a", 0, 0.066, 0.402]]}}, "notes_on_the_results": {"notes": ["The relaxed crystal is itself among the listed phases, one from OQMD.", "No lower state came from starting with parallel spins."]}, "run_times": {"relaxation_and_ground_state": ["The learned potential PET-OMat, first guess at the structure, which DFT may not use (8 atoms): 8 s on 4 vCPUs (AMD EPYC).", "r²SCAN single point, 5 runs (8 atoms): from 8 s (90 k-points, spin-polarised) to 17 s (840 k-points) on 4 vCPUs (AMD EPYC), summing to 62 s.", "r²SCAN relaxation, 2 runs (8 atoms): 14 s (840 k-points, 6 steps) and 16 s (400 k-points, 9 steps) on 16 vCPUs (AMD EPYC).", "r²SCAN single point with band energies (8 atoms, 450 k-points, bands at 360 k-points): 11 s on 16 vCPUs (AMD EPYC).", "Together these used 16 vCPU-minutes."]}}